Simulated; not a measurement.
{"formula": "CsErZnSe3", "space_group": "Cmcm", "property": "relaxed structure and ground state", "method": {"name": "r²SCAN+rVV10", "program": "our DFT code", "in_general": "The crystal is relaxed with density functional theory in our DFT code, a plane-wave PAW code, using r²SCAN+rVV10, with spin. That is r²SCAN, a meta-GGA functional, with the nonlocal rVV10 term for dispersion forces. DFT starts from a learned potential's guess (PET-MAD or PET-OMat) where that lies near the starting structure, and from the starting structure too where the guess goes far. A few collinear magnetic orders are tried wherever a moment survives, and the relaxation keeps the starting symmetry unless such an order lowers it. All this is at 0 K, for perfectly ordered crystals, without zero-point energy, spin–orbit coupling or a Hubbard U.", "caveats": ["Holding 4f in the core leaves false steps in formation energy. Beyond La's own error against measurement, our sesquioxides in plain r²SCAN are bound too weakly by 0.4 eV for each Pr, 0.25 for Nd and 0.1 for Sm, and too strongly by up to 0.1 for Tb to Er and 0.2 for Tm.", "The steps are smaller in alloys. The energy above competing phases mostly cancels these steps. A frozen 4f shell overstates the lanthanides' contraction. In our r²SCAN tests against measured cells, insulators' volumes were typically 2% too large with Pr or Nd and 1 to 2% too small with Dy to Tm, against 0.5% too large with Y, La or Lu.", "Our PAW files hold the 4f electrons of Er in the core, as those of a trivalent ion, so its 4f moments and levels are left out unless a method treats that shell by name."]}, "notes": ["Er is calculated as trivalent, with its 4f electrons held in the core, so their moment and levels are left out. Its PAW file is pslibrary's, regenerated by Quantum ESPRESSO 7.5's atomic code with an added f projector that was set by agreement with VASP.", "Holding 4f in the core leaves false steps in formation energy. Beyond La's own error against measurement, our sesquioxides in plain r²SCAN are bound too weakly by 0.4 eV for each Pr, 0.25 for Nd and 0.1 for Sm, and too strongly by up to 0.1 for Tb to Er and 0.2 for Tm. Gd's and Lu's, with 4f in the valence, are 0.15 and 0.2 too weak on that scale. The steps are smaller in alloys. The energy above competing phases mostly cancels these steps. A frozen 4f shell overstates the lanthanides' contraction. In our r²SCAN tests against measured cells, insulators' volumes were typically 2% too large with Pr or Nd and 1 to 2% too small with Dy to Tm, against 0.5% too large with Y, La or Lu."], "structure": {"cell": {"a": 4.092, "b": 15.799, "c": 10.8}, "sites": [["Cs", "4c", 0, 0.2587, 0.25], ["Er", "4a", 0, 0, 0], ["Zn", "4c", 0, 0.5407, 0.25], ["Se", "4c", 0, 0.946, 0.25], ["Se", "8f", 0, 0.3817, 0.5564]], "relaxed_in": "r²SCAN+rVV10", "starting_structure": "a measured one from the Crystallography Open Database", "before_relaxation": {"space_group": "Cmcm", "cell": {"a": 4.117, "b": 15.816, "c": 10.857}, "sites": [["Cs", "4c", 0, 0.2589, 0.25], ["Er", "4a", 0, 0, 0], ["Zn", "4c", 0, 0.5405, 0.25], ["Se", "4c", 0, 0.9456, 0.25], ["Se", "8f", 0, 0.3819, 0.5566]]}}, "values": {"volume_Å3_per_atom": 29.09, "density_g_per_cm3": 5.73, "band_gap_eV": 2.57, "least_direct_gap_eV": 2.63, "magnetic_order_without_4f_moments": "none"}, "measured": ["Measured at 153 K: a = 4.117 Å, b = 15.816 Å and c = 10.857 Å (Mitchell et al., Inorganic Chemistry, 2002; COD 4317674). The relaxed volume is 1.2% smaller. In the measured cell, the relaxed fractional coordinates put every atom within 0.01 Å of its measured place."], "notes_on_the_results": {"notes": ["Relaxed CsErZnSe₃: space group Cmcm, 12 atoms in the primitive cell, 29.09 Å³ per atom, 5.73 g/cm³", "Neighbours: Cs has 8 Se (2 at 3.60, 4 at 3.67 and 2 at 3.84 Å). Er has 6 Se (2 at 2.83 and 4 at 2.84 Å) [ErSe₆ octahedron]. Zn has 4 Se (2 at 2.42 and 2 at 2.54 Å) [ZnSe₄ tetrahedron, angles 107 to 119°]. Se1 has 2 Zn at 2.54 Å (108° apart), 2 Er at 2.83 Å and 2 Cs at 3.60 Å. Se2 has 1 Zn at 2.42 Å, 2 Er at 2.84 Å and 3 Cs (2 at 3.67 and 1 at 3.84 Å). The shortest Er–Zn distance is 3.45 Å.", "Formation energy: −1.664 eV per atom, from bcc Cs (space group Im-3m), hcp Er (space group P6_3/mmc; taken without spin, though weak 5d moments would lower it by about 20 meV per atom), hcp Zn (space group P6_3/mmc) and trigonal Se (space group P3_121).", "Magnetism: no moments survive from a start with parallel spins. Er's 4f moment is left out, since its 4f electrons are held in the core.", "Band gap (r²SCAN+rVV10): 2.57 eV, indirect, from Γ to the zone-boundary point k = (0, 1, 0). The least direct gap is 2.63 eV, at Γ. Here k is in the reciprocal axes of the conventional cell."]}, "run_times": {"this_calculation": ["The learned potential PET-OMat, first guess at the structure, which DFT may not use (12 atoms): 10 s on 4 vCPUs (AMD EPYC).", "Our DFT code, r²SCAN+rVV10 single point, 2 runs (12 atoms): 23 s (120 k-points) and 41 s (48 k-points, spin-polarised) on 4 vCPUs (Intel Xeon).", "Our DFT code, r²SCAN+rVV10 relaxation (12 atoms, 48 k-points, 5 steps): 9 s on 16 vCPUs (AMD EPYC).", "Our DFT code, r²SCAN+rVV10 single point with band energies (12 atoms, 48 k-points, bands at 49 k-points): 9 s on 16 vCPUs (AMD EPYC).", "Our DFT code, r²SCAN+rVV10 single point with band energies (12 atoms, 48 k-points, bands at 8 k-points): 16 s on 4 vCPUs (Intel Xeon).", "Together these used 11 vCPU-minutes."]}}